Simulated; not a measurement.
{"material": "amorphous SiO₂/largely crystalline HfO₂ with an oxide layer of 75% Th and 25% Mo", "family": "dipole layers between amorphous silica and largely crystalline hafnia", "design": {"dopant": "Mo", "codopant": "Th", "share": 75}, "added_cations_1e14_per_cm2": {"Mo": 1.81, "Th": 5.44}, "method": "Learned potentials made this structure. NEP89 quenched the two films, and PET-MAD relaxed them, and then, with every mass set to 25 u, melted the middle of the stack at 5000 K, held it at 3200 K for 4.5 ps, cooled it to 1400 K in 9 ps and then to 100 K, and relaxed it. r²SCAN at 500 eV (PAW, Γ point, dipole correction) then relaxed it for up to 12 steps, towards 0.12 eV/Å. Atoms tagged 0 stayed where the potentials put them, and those tagged 2 moved as one body. The undoped stacks' and crystalline oxides' values were calculated beforehand in the DFT code, with the same PAW files. A threshold shift is the vacuum step of a blank, which is the same stack with a layer of HfO₂, less this stack's.", "check_against_measurements": "This method missed its check: for six elements, differences between mean shifts were 0.32 V off, where 0.25 was allowed and predicting no change gives 0.44. That supports a large change's direction, and not its size. The other quantities are unchecked. No measured shift was compared for Mo. No measured shift was compared for Th.", "limits": "There is no silicon channel, gate metal or fixed charge, and the layer was put at the interface by hand. The potentials have no explicit long-range electrostatics. PET-MAD's energies favour large dipoles more than r²SCAN's do, so it probably exaggerates differences between layers. The slab's free faces can set its gap. The melt's height is fixed by an assumed volume for each oxide, which the added thickness mostly repeats.", "note": "This is one small glass. Its step scatters from glass to glass by 0.6 to 1.2 V, depending on the layer, so only the mean of many is a prediction. A state's shares are as the DFT code divides it among the atoms, and another division would give other shares.", "zero_of_the_shifts": "The blank only adds HfO₂ to HfO₂, which should shift nothing, yet its vacuum step lies 0.26 ± 0.05 V from that of the stack with no layer, for an unknown cause. So the zero of these shifts is unsure by about that much, and those from the blank were mostly more negative than the measured ones.", "threshold_shift_of_all_cells_V": {"mean": -0.302, "standard_error": 0.068, "cells": 125, "mean_from_the_stack_with_no_layer": -0.033}, "left_out_of_the_mean_because": "the gap was under 0.2 eV", "r2SCAN": {"vacuum_step_hafnia_less_silica_eV": -3.597, "slab_gap_eV": 0.042, "highest_filled_state_shares": {"Si": 0.06, "O": 0.94, "Hf": 0.0, "Mo": 0.0, "Th": 0.0}, "lowest_empty_state_shares": {"Si": 0.0, "O": 0.39, "Hf": 0.02, "Mo": 0.53, "Th": 0.06}, "threshold_shift_V": 1.68, "largest_force_left_eV_per_angstrom": 0.114, "dopants": {"Mo": {"effective_coordination_number": 3.9, "oxygen_bond_angstrom": 1.786, "share_of_its_oxygens_on_Si": 0.22, "share_of_its_oxygens_on_Hf": 0.22}, "Th": {"effective_coordination_number": 5.38, "oxygen_bond_angstrom": 2.317, "share_of_its_oxygens_on_Si": 0.32, "share_of_its_oxygens_on_Hf": 0.54}}, "Si_O_Si_bridges": 42, "oxygens_on_one_Si": 12, "O_O_bonds": 0}, "structure_from_the_learned_potentials": {"cell_angstrom": [10.5, 10.5, 30.0], "elements": "Si Si O O Si O Si O O O O O Si O O O Si O O O O Si O O Si O O O O O Si O O O O O O Si O O Si O O O Si O O O O O O Si O Si O O O Si O Si Si O Si Si Si Si Si O Si O Si O O O O Hf O Hf O O Hf O O Hf Hf Hf O Hf Hf O Hf O O O O O O O O Hf Hf O O O Hf Hf O Hf O O O O O Hf O O Hf Hf O O O Hf O O O O O Hf O O O Hf Hf O O O O Hf Hf Hf O O O O Mo O O O Th O O Th O Th O O Mo O O O O O Th Th Th O O O O O", "tags": "11101100101010010100111100111001100011101110011100100000011110100000011022212222111112112111122221212221221222112112221111211121112221221121212111111111111111111111111111", "positions_angstrom": [[0.443, 8.373, 10.794], [8.164, 4.885, 13.382], [9.911, 7.515, 9.919], [8.092, 8.083, 7.786], [0.152, 2.694, 9.158], [9.822, 8.891, 11.92], [3.524, 4.917, 7.811], [3.116, 3.634, 6.867], [2.605, 9.741, 12.992], [4.098, 6.416, 5.32], [4.362, 3.202, 11.284], [0.769, 2.7, 5.89], [8.574, 1.718, 13.589], [2.774, 8.664, 6.29], [2.64, 6.227, 7.452], [7.607, 1.884, 9.741], [5.498, 5.743, 5.952], [6.873, 5.512, 14.162], [1.29, 6.825, 5.364], [4.812, 10.078, 5.884], [4.071, 7.714, 13.112], [4.464, 4.657, 10.616], [8.274, 3.307, 13.756], [3.045, 0.947, 10.478], [6.309, 0.128, 6.078], [5.06, 5.32, 7.458], [7.258, 8.982, 12.754], [3.812, 5.672, 11.714], [3.464, 4.659, 9.377], [6.863, 2.955, 7.521], [2.055, 2.389, 6.847], [5.102, 1.922, 9.172], [1.583, 7.631, 11.723], [10.346, 6.828, 7.705], [1.585, 2.335, 8.405], [8.13, 5.674, 8.799], [9.425, 5.692, 14.092], [8.661, 0.95, 10.497], [5.38, 0.866, 11.642], [6.619, 6.899, 5.896], [9.664, 6.765, 15.29], [0.225, 3.818, 10.255], [7.543, 7.373, 10.751], [3.594, 10.123, 8.319], [2.75, 7.057, 6.059], [8.109, 5.074, 11.754], [5.962, 5.175, 10.289], [8.143, 9.905, 10.328], [6.418, 1.572, 5.318], [9.166, 7.465, 5.464], [8.467, 1.305, 12.047], [3.431, 10.082, 6.712], [10.021, 4.987, 5.953], [7.791, 7.989, 6.178], [2.642, 0.963, 6.348], [6.151, 4.342, 5.344], [6.517, 0.387, 7.663], [2.965, 8.406, 12.12], [1.325, 9.434, 9.894], [2.876, 9.992, 9.78], [4.461, 1.731, 10.635], [9.66, 3.036, 7.874], [7.471, 5.757, 10.397], [9.029, 7.041, 8.625], [10.364, 6.546, 6.094], [6.956, 3.012, 5.888], [6.589, 1.735, 8.548], [8.534, 3.008, 5.491], [9.867, 3.431, 6.299], [10.094, 1.259, 9.839], [8.185, 8.729, 11.453], [7.341, 9.453, 5.625], [6.051, 7.425, 24.675], [8.443, 9.174, 22.668], [3.243, 0.424, 24.623], [5.646, 4.128, 19.162], [5.722, 2.175, 22.864], [9.86, 0.421, 23.153], [6.05, 0.425, 24.676], [3.194, 9.176, 22.666], [0.506, 3.856, 19.447], [1.628, 1.852, 16.116], [3.878, 3.414, 16.555], [5.6, 0.306, 19.186], [6.425, 6.043, 16.055], [7.194, 9.174, 24.253], [1.891, 0.57, 20.453], [8.532, 2.1, 20.593], [4.609, 7.425, 23.149], [4.13, 0.605, 17.388], [2.804, 9.268, 20.508], [10.088, 1.353, 14.012], [1.748, 7.392, 20.538], [5.722, 5.674, 22.863], [3.193, 2.176, 22.666], [0.801, 0.421, 24.679], [3.193, 5.678, 22.666], [4.269, 7.402, 20.983], [8.491, 3.926, 24.627], [8.403, 5.509, 20.57], [1.946, 5.672, 24.254], [6.05, 3.926, 24.677], [0.471, 9.173, 22.866], [7.291, 3.657, 20.209], [7.196, 5.674, 24.254], [1.946, 2.172, 24.254], [9.913, 10.49, 16.396], [7.195, 2.174, 24.254], [0.801, 3.923, 24.682], [3.242, 3.924, 24.622], [9.39, 9.253, 18.758], [1.663, 5.394, 18.765], [8.443, 2.176, 22.669], [5.399, 7.413, 19.262], [2.252, 5.461, 14.22], [3.243, 7.425, 24.625], [9.858, 7.422, 23.154], [4.61, 3.926, 23.149], [6.623, 8.869, 19.828], [7.514, 0.758, 14.451], [4.402, 4.055, 20.974], [2.94, 5.679, 20.563], [0.471, 5.673, 22.867], [4.35, 0.354, 20.964], [4.056, 1.378, 14.593], [9.686, 3.886, 21.08], [0.47, 2.173, 22.869], [8.425, 9.34, 20.511], [6.671, 6.012, 19.815], [4.86, 2.249, 19.219], [0.802, 7.422, 24.678], [1.947, 9.171, 24.253], [9.859, 3.922, 23.154], [9.73, 2.295, 18.955], [8.492, 7.425, 24.628], [8.492, 0.423, 24.626], [7.175, 0.702, 20.385], [3.962, 9.013, 16.777], [4.61, 0.426, 23.151], [3.139, 2.203, 20.498], [5.721, 9.175, 22.863], [9.654, 0.403, 21.038], [8.443, 5.677, 22.669], [9.607, 5.393, 19.006], [3.402, 1.756, 16.152], [1.628, 9.222, 18.764], [4.476, 6.204, 15.36], [4.217, 9.165, 18.909], [0.622, 0.605, 18.196], [1.954, 2.546, 18.759], [1.861, 3.92, 20.914], [0.332, 7.4, 18.663], [4.205, 5.638, 18.89], [5.386, 10.045, 13.3], [5.698, 7.588, 17.276], [10.026, 8.266, 14.791], [3.88, 5.648, 13.572], [2.734, 7.453, 17.151], [6.376, 4.599, 17.348], [6.858, 0.22, 17.651], [5.444, 9.361, 15.423], [2.395, 9.882, 15.929], [0.783, 10.096, 14.391], [7.859, 9.666, 16.122], [2.563, 5.44, 16.604], [0.29, 6.266, 16.387], [3.709, 8.922, 10.75], [4.571, 4.13, 13.731], [8.232, 7.075, 16.123], [9.273, 7.424, 20.843]]}, "structure_after_r2SCAN": {"cell_angstrom": [10.5, 10.5, 30.0], "elements": "Si Si O O Si O Si O O O O O Si O O O Si O O O O Si O O Si O O O O O Si O O O O O O Si O O Si O O O Si O O O O O O Si O Si O O O Si O Si Si O Si Si Si Si Si O Si O Si O O O O Hf O Hf O O Hf O O Hf Hf Hf O Hf Hf O Hf O O O O O O O O Hf Hf O O O Hf Hf O Hf O O O O O Hf O O Hf Hf O O O Hf O O O O O Hf O O O Hf Hf O O O O Hf Hf Hf O O O O Mo O O O Th O O Th O Th O O Mo O O O O O Th Th Th O O O O O", "tags": "11101100101010010100111100111001100011101110011100100000011110100000011022212222111112112111122221212221221222112112221111211121112221221121212111111111111111111111111111", "positions_angstrom": [[0.484, 8.328, 10.792], [8.347, 4.892, 13.34], [9.908, 7.525, 9.923], [8.092, 8.083, 7.786], [0.154, 2.712, 9.166], [9.905, 8.844, 11.952], [3.524, 4.917, 7.811], [3.116, 3.634, 6.867], [2.692, 9.689, 12.884], [4.098, 6.416, 5.32], [4.376, 3.166, 11.296], [0.769, 2.7, 5.89], [8.742, 1.748, 13.555], [2.774, 8.664, 6.29], [2.64, 6.227, 7.452], [7.592, 1.839, 9.755], [5.498, 5.743, 5.952], [7.08, 5.519, 14.162], [1.29, 6.825, 5.364], [4.812, 10.078, 5.884], [4.151, 7.674, 13.046], [4.492, 4.61, 10.599], [8.475, 3.335, 13.77], [3.076, 0.904, 10.51], [6.309, 0.128, 6.078], [5.06, 5.32, 7.458], [7.391, 8.958, 12.848], [3.804, 5.643, 11.672], [3.489, 4.629, 9.372], [6.863, 2.955, 7.521], [2.055, 2.389, 6.847], [5.097, 1.939, 9.159], [1.64, 7.555, 11.685], [10.346, 6.828, 7.705], [1.585, 2.335, 8.405], [8.13, 5.674, 8.799], [9.611, 5.726, 14.025], [8.695, 0.942, 10.485], [5.446, 0.824, 11.587], [6.619, 6.899, 5.896], [9.821, 6.765, 15.252], [0.197, 3.808, 10.267], [7.564, 7.349, 10.82], [3.594, 10.123, 8.319], [2.75, 7.057, 6.059], [8.21, 5.054, 11.73], [6.0, 5.141, 10.347], [8.184, 9.882, 10.395], [6.418, 1.572, 5.318], [9.166, 7.465, 5.464], [8.53, 1.336, 12.034], [3.431, 10.082, 6.712], [10.021, 4.987, 5.953], [7.791, 7.989, 6.178], [2.642, 0.963, 6.348], [6.151, 4.342, 5.344], [6.517, 0.387, 7.663], [3.025, 8.336, 12.034], [1.356, 9.411, 9.919], [2.901, 9.971, 9.771], [4.486, 1.705, 10.624], [9.66, 3.036, 7.874], [7.513, 5.735, 10.403], [9.029, 7.041, 8.625], [10.364, 6.546, 6.094], [6.956, 3.012, 5.888], [6.589, 1.735, 8.548], [8.534, 3.008, 5.491], [9.867, 3.431, 6.299], [10.107, 1.232, 9.799], [8.263, 8.696, 11.498], [7.341, 9.453, 5.625], [6.245, 7.412, 24.646], [8.637, 9.161, 22.639], [3.437, 0.412, 24.594], [5.854, 4.109, 19.136], [5.916, 2.162, 22.835], [10.054, 0.408, 23.124], [6.244, 0.412, 24.646], [3.388, 9.163, 22.637], [0.716, 3.853, 19.427], [1.783, 1.622, 16.066], [3.958, 3.304, 16.466], [5.805, 0.271, 19.105], [6.583, 5.996, 16.02], [7.388, 9.161, 24.224], [2.105, 0.559, 20.48], [8.722, 2.098, 20.563], [4.803, 7.412, 23.119], [4.347, 0.522, 17.301], [3.018, 9.265, 20.457], [10.266, 1.353, 13.927], [1.975, 7.383, 20.473], [5.916, 5.661, 22.834], [3.387, 2.163, 22.637], [0.995, 0.409, 24.65], [3.387, 5.665, 22.637], [4.485, 7.372, 20.973], [8.685, 3.913, 24.598], [8.62, 5.513, 20.535], [2.14, 5.659, 24.224], [6.244, 3.913, 24.648], [0.665, 9.16, 22.836], [7.495, 3.657, 20.202], [7.39, 5.661, 24.224], [2.14, 2.16, 24.224], [10.112, 10.452, 16.382], [7.389, 2.161, 24.225], [0.995, 3.91, 24.652], [3.436, 3.912, 24.592], [9.627, 9.188, 18.757], [1.881, 5.36, 18.729], [8.637, 2.163, 22.64], [5.615, 7.398, 19.244], [2.431, 5.341, 14.236], [3.437, 7.412, 24.595], [10.052, 7.41, 23.124], [4.804, 3.913, 23.12], [6.812, 8.838, 19.877], [7.717, 0.807, 14.464], [4.611, 4.03, 20.958], [3.153, 5.666, 20.525], [0.665, 5.66, 22.838], [4.566, 0.336, 20.939], [4.231, 1.316, 14.47], [9.897, 3.883, 21.06], [0.664, 2.16, 22.839], [8.632, 9.32, 20.472], [6.9, 5.995, 19.757], [5.056, 2.224, 19.174], [0.996, 7.41, 24.649], [2.141, 9.158, 24.223], [10.053, 3.909, 23.125], [9.896, 2.322, 18.925], [8.686, 7.412, 24.599], [8.686, 0.41, 24.597], [7.404, 0.696, 20.279], [4.196, 8.917, 16.711], [4.804, 0.413, 23.121], [3.34, 2.176, 20.456], [5.915, 9.163, 22.834], [9.853, 0.4, 21.012], [8.637, 5.664, 22.639], [9.835, 5.409, 18.992], [3.569, 1.62, 16.048], [1.832, 9.265, 18.721], [4.622, 6.225, 15.348], [4.422, 9.13, 18.877], [0.737, 0.598, 18.188], [2.115, 2.502, 18.741], [2.068, 3.904, 20.896], [0.59, 7.387, 18.566], [4.424, 5.61, 18.887], [5.419, 9.978, 13.209], [5.899, 7.539, 17.263], [10.118, 8.297, 14.797], [4.018, 5.64, 13.501], [2.902, 7.41, 17.214], [6.522, 4.534, 17.298], [7.048, 0.067, 17.61], [5.681, 9.278, 15.337], [2.733, 9.741, 15.71], [0.958, 10.119, 14.345], [8.03, 9.621, 15.934], [2.789, 5.395, 16.531], [0.474, 6.285, 16.333], [3.768, 8.861, 10.676], [4.85, 4.197, 13.645], [8.405, 7.004, 16.122], [9.476, 7.413, 20.86]]}, "run_times": ["melt and quench of 2 cells with the learned potential PET-MAD, 64 runs (170 atoms): 2,316 to 6,025 s each on 4 vCPUs (AMD EPYC, Intel Xeon).", "r²SCAN relaxation, 127 runs (170 atoms): 137 to 1,621 s each on 16 vCPUs (AMD EPYC, Intel Xeon).", "HSE06 single point, 4 runs (170 atoms): 528 to 2,302 s each on 16 vCPUs (AMD EPYC, Intel Xeon)."]}